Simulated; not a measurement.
{"formula": "SrMgSi", "space_group": "Pnma", "property": "lattice thermal conductivity", "of": {"temperature_K": 300}, "method": {"name": "the phonons' Boltzmann equation with three-phonon, four-phonon and isotope scattering, and wave-like tunnelling between branches, on forces from r²SCAN", "program": "The DFT code, phono3py 4.13 and FourPhonon 1.3, with our own scripts for the force constants", "known_error": "In our test of r²SCAN near 300 K on 44 crystals that are bonded in three dimensions, it lay typically 13% above single crystals' measured values and 50% above polycrystals', and one in ten was off by a factor of 2."}, "notes": ["The crystal is taken as perfectly ordered, and any mixing of its elements on one kind of site, as in a solid solution, would usually lower the conductivity, and greatly if their masses differ widely.", "The conductivity is a mean over directions, for the perfect lattice as it is at 0 K, whether or not that survives to this temperature.", "The force constants were fitted to the forces in 118 randomly displaced supercells, without the long-range forces of Born charges, for which the crystal's gap in r²SCAN is too narrow.", "The strongest bonds set the cubic forces' share, which says little of a loosely held atom.", "The carriers' medians are weighted by the heat that each mode carries, and that of the free path needn't be the product of the other two. These medians follow whichever modes still carry the heat, so more scattering can raise them.", "Branches are counted from the lowest at each wavevector.", "The phonons' mesh has 637 wavevectors, and a listed mode's share of the heat is that of all its equivalent wavevectors together. The modes nearest Γ also stand for the longer waves that the mesh misses, so their shares, and those of the lowest frequencies, depend on the mesh.", "Tunnelling between branches is in the conductivity, and is left out of the shares of the heat and of the medians.", "The grains' walls are taken to scatter every phonon. The values by axis within one grain have the bulk crystal's tunnelling.", "Wavevectors q are in the reciprocal axes of the conventional cell.", "The remaining notes are on the crystal's structure and ground state.", "A real form can lie above another if it is made at high pressure or temperature. DFT can also misrank two forms, as r²SCAN puts rutile above anatase, and hcp Co above bcc."], "caution": "The crystal's structure or ground state is in some doubt; see the notes after the results.", "values": {"conductivity_W_per_m_K": 3.7, "conductivity_by_axis_W_per_m_K": {"a": 3.6, "b": 4.6, "c": 2.8}, "isotopically_pure_conductivity_W_per_m_K": 3.7, "conductivity_in_100_nm_grains_W_per_m_K": 2.4, "conductivity_by_axis_within_one_100_nm_grain_W_per_m_K": {"a": 2.3, "b": 2.9, "c": 2.0}, "frequency_below_which_heat_is_carried_in_100_nm_grains_cm-1": {"50%": 65, "90%": 196}, "percent_of_heat_by_the_lowest_three_branches_in_100_nm_grains": 68, "lattice_thermal_diffusivity_mm2_per_s": 2.4, "isochoric_heat_capacity_MJ_per_m3_K": 1.52, "heat_carriers": {"median_free_path_nm": 51, "median_speed_km_per_s": 3.1, "median_lifetime_ps": 14, "percent_of_heat_capacity_that_carries_half_the_heat": 0.72}, "frequency_below_which_heat_is_carried_cm-1": {"50%": 52, "90%": 159}, "percent_of_heat_by_frequency_cm-1": {"0 to 50": 48, "50 to 75": 26, "75 to 100": 11, "100 to 125": 5, "125 to 150": 0, "150 to 175": 2, "175 to 200": 3, "200 to 225": 2, "over 225": 4}, "percent_of_heat_by_branch": {"1": 24, "2": 24, "3": 32, "4": 2, "5": 2, "6": 1, "7 to 36": 16}, "modes_that_carry_the_most_heat": [{"branch": 3, "at": "q = (0, 1/13, 0)", "equivalent_wavevectors": 2, "frequency_cm-1": 31, "speed_km_per_s": 5.4, "lifetime_ps": 78, "percent_of_heat": 4.9}, {"branch": 3, "at": "q = (1/7, 1/13, 0)", "equivalent_wavevectors": 4, "frequency_cm-1": 47, "speed_km_per_s": 5.4, "lifetime_ps": 32, "percent_of_heat": 3.5}, {"branch": 3, "at": "q = (1/7, 1/13, 1/7)", "equivalent_wavevectors": 8, "frequency_cm-1": 55, "speed_km_per_s": 5.2, "lifetime_ps": 16, "percent_of_heat": 3.0}, {"branch": 3, "at": "q = (1/7, 0, 0)", "equivalent_wavevectors": 2, "frequency_cm-1": 35, "speed_km_per_s": 5.7, "lifetime_ps": 37, "percent_of_heat": 2.9}, {"branch": 3, "at": "q = (0, 1/13, 1/7)", "equivalent_wavevectors": 4, "frequency_cm-1": 46, "speed_km_per_s": 5.6, "lifetime_ps": 21, "percent_of_heat": 2.5}, {"branch": 3, "at": "q = (1/7, 0, 1/7)", "equivalent_wavevectors": 4, "frequency_cm-1": 43, "speed_km_per_s": 5.2, "lifetime_ps": 19, "percent_of_heat": 1.9}, {"branch": 2, "at": "q = (1/7, 1/13, 0)", "equivalent_wavevectors": 4, "frequency_cm-1": 30, "speed_km_per_s": 3.4, "lifetime_ps": 38, "percent_of_heat": 1.8}, {"branch": 2, "at": "q = (1/7, 1/13, 1/7)", "equivalent_wavevectors": 8, "frequency_cm-1": 36, "speed_km_per_s": 3.4, "lifetime_ps": 21, "percent_of_heat": 1.7}], "heat_capacity_weighted_anharmonic_linewidth_percent_of_frequency": 1.6, "cubic_forces_at_classical_thermal_displacements_percent_of_harmonic": 18, "four_phonon_percent_of_heat_carrying_phonons_scattering": 5, "tunnelling_percent_of_conductivity": 4}, "structure": {"cell": {"a": 7.82, "b": 4.597, "c": 8.476}, "sites": [["Sr", "4c", 0.0139, 0.25, 0.1843], ["Mg", "4c", 0.1427, 0.25, 0.5646], ["Si", "4c", 0.2824, 0.25, 0.8923]], "relaxed_in": "r²SCAN", "starting_structure": "a calculated one from the Materials Project"}, "ground_state": {"method": "r²SCAN", "program": "dft", "energy_above_hull_meV_per_atom": 12, "magnetic_order": "none"}, "notes_on_the_results": {"notes": ["The conductivity would be 5% higher without four-phonon scattering, and 1% lower in the relaxation-time approximation.", "Our own correction for the longest sound waves, which phono3py's mesh samples poorly, gives 14% of the conductivity.", "Tunnelling isn't calculated again for the mean values without four-phonon scattering, with one isotope of each element and in grains, but is held at 0.15 W/(m K).", "By the fitted force constants, the lowest optical mode at Γ is 88 cm⁻¹, moving the atoms mostly along c, with 91% of its kinetic energy on Sr; and the lowest mode of the waves that double the cell, at q = (0, 0, 1/2), is 59 cm⁻¹, moving the atoms mostly along a, with 72% of its kinetic energy on Sr, 15% on Mg and 14% on Si.", "A separate calculation of its harmonic spectrum, by frozen waves, found no imaginary mode at its own wavevectors.", "The remaining notes are on the crystal's structure and ground state.", "The crystal lies 12 meV per atom above another structure of this formula, one built by analogy with a form of BaMgSi, in space group P4/nmm.", "In r²SCAN, a gap as narrow as this crystal's is often half the real one, or less."]}, "run_times": {"this_property": ["Drawing of randomly displaced supercells: 2 s on 4 vCPUs (Intel Xeon).", "r²SCAN single point, 122 runs: from 13 s (36 atoms, 18 k-points) to 68 s (36 atoms, 48 k-points) on 16 vCPUs (AMD EPYC), summing to 56 min.", "phono3py and FourPhonon, phonon Boltzmann transport with three-phonon scattering and randomly sampled four-phonon processes, after a fit of force constants to given forces (12 atoms, 637 three-phonon q-points): 3.4 min on 16 vCPUs (AMD EPYC).", "Together these used 16 vCPU-hours."]}}